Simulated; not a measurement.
{"formula": "BiMn2GaS6", "space_group": "P2_1/m", "property": "altermagnetism and spin splitting", "method": {"name": "r²SCAN", "program": "dft", "known_error": "Its classing of a given order agreed with a second analysis for all 137 antiferromagnets in our tests, so it is as sure as the calculated order and structure."}, "notes": ["The values leave out spin–orbit coupling.", "The remaining notes are on the crystal's structure and ground state.", "Without a U, r²SCAN can turn an insulating sulfide or selenide with moments into a metal, as r²SCAN did GaV₄S₈ in our tests, though most such metals had no gap in HSE06 either.", "r²SCAN can give a metal moments that are too large, or that the real one lacks, and can choose the wrong order."], "structure": {"cell": {"a": 11.08, "b": 3.717, "c": 11.636, "beta": 115.9}, "sites": [["Bi", "2e", 0.0796, 0.25, 0.3716], ["Mn", "2e", 0.2455, 0.25, 0.77], ["Mn", "2e", 0.4605, 0.25, 0.3652], ["Ga", "2e", 0.6415, 0.25, 0.8948], ["S", "2e", 0.0393, 0.25, 0.8014], ["S", "2e", 0.2677, 0.25, 0.1585], ["S", "2e", 0.4395, 0.25, 0.7125], ["S", "2e", 0.6378, 0.25, 0.5664], ["S", "2e", 0.6451, 0.25, 0.0872], ["S", "2e", 0.8566, 0.25, 0.3963]], "relaxed_in": "r²SCAN", "starting_structure": "a calculated one from the Open Quantum Materials Database"}, "values": {"is_altermagnet": false, "largest_spin_moment_within_a_sphere_μB": 3.93}, "ground_state": {"method": "r²SCAN", "program": "dft", "energy_above_hull_meV_per_atom": 42, "magnetic_order": "antiferromagnetic"}, "notes_on_the_results": {"notes": ["In the calculated order, spins are opposed in all of the Mn2–Mn2 pairs at 3.42 Å and in none of the Mn1–Mn1 pairs at 3.72 Å. An element's sites are numbered as they come in the structure. The real crystal's pattern can be another.", "It isn't an altermagnet, since a translation takes one spin's atoms to the other's, which makes the two spins' bands the same at every k-point. None of the orders that were searched is one."]}}